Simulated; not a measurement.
{"formula": "Al", "space_group": "Fm-3m", "property": "the elastic constants, and the bulk, shear and Young's moduli", "method": {"name": "small strains, starting from the crystal as relaxed in vdW-DF-cx", "program": "VASP 6.6.1", "run_in": "vdW-DF-cx", "as_run": ["VASP strained the relaxed crystal, in vdW-DF-cx."], "in_general": "The cell is strained slightly along each independent direction, its atoms are relaxed, and the elastic constants are read from the stresses, in the ground state's own method and magnetic order. The moduli are Hill's means for a dense polycrystal at 0 K. They say how a perfect crystal gives at first, and nothing of when it yields or breaks. Our DFT code, VASP or ABINIT gives the forces and stresses, and our own scripts fit the constants to them. Outside our DFT code they also relax the atoms, and they correct VASP's stress for its cutoff."}, "notes": ["VASP strained the relaxed crystal, in vdW-DF-cx."], "structure": {"cell": {"a": 4.029}, "sites": [["Al", "4a", 0, 0, 0]], "relaxed_in": "vdW-DF-cx", "starting_structure": "a measured one from the Crystallography Open Database"}, "values": {"bulk_modulus_in_GPa": 81, "shear_modulus_in_GPa": 32, "Young's_modulus_in_GPa": 84}, "notes_on_the_results": {"notes": ["Elastic constants in GPa (atoms relaxed under strains of about 2%): C₁₁ = 118, C₁₂ = 62.1, C₄₄ = 34.4.", "A polycrystal, by Hill's mean: bulk modulus 80.7 GPa, shear modulus 31.6 GPa, Young's modulus 83.9 GPa, Poisson's ratio 0.33."]}, "run_times": {"this_calculation": ["The learned potential PET-OMat, finite-difference Hessian to precondition DFT's relaxation, 2 runs (1 atom): 1 s each on 4 vCPUs (AMD EPYC).", "VASP, vdW-DF-cx relaxation in a fixed cell for the elastic constants, 2 runs (1 atom, 29×29×29 k-mesh, 1 step): 27 to 42 s each on 16 vCPUs.", "Together these used 19 vCPU-minutes."]}}